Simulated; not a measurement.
{"material": "amorphous Ba₀.₆Sc₀.₄O₁.₂ on GaN", "family": "amorphous insulators on GaN and silicon carbide", "design": {"channel": "GaN", "host": "Ba", "guest": "Sc", "share": 0.4, "nitrogen": 0}, "what": "one periodic stack of amorphous Ba₀.₆Sc₀.₄O₁.₂ and GaN(0001), with two interfaces", "formula": "Ba27Ga120Sc18H18N120O63", "method": "Quenched from the melt with the learned potential PET-MAD, and partly relaxed in r²SCAN with the channel's inner planes held. The barriers use this stack's line-up, HSE06 edges for the channel, and dielectric-dependent PBE0 edges for the vibrating glass. The channel is two mirrored halves, whose backs are capped with hydrogen and face each other across a gap.", "check_against_measurements": {"summary": "Barriers for holes were compared with 18 photoemission values from three groups, mostly of simple oxides on GaN. A change of insulator within one group's values was 0.63 eV off, against 1.03 eV for predicting no change, but among the metal oxides alone it was hardly better than predicting no change. Barriers for electrons failed the same check (1.6 eV off, no better than no change), and oxynitrides, the interface's own dipole and the other properties are unchecked.", "properties": {"barrier for holes": {"bar": "missed, with an error in a change of 0.63 eV, where 0.5 was allowed and predicting no change gives 1.03", "least_change_taken_as_resolved": "0.65 eV"}}, "failed": {"barrier for electrons": "an error in a change of 1.63 eV, against a bar of 0.50 and 1.60 for predicting no change"}}, "known_limit": "Against 12 measured cases on GaN and SiC, ten of this method's conduction edges were within about 0.8 eV, as often high as low. MgO's was about 3 eV too low, and that of an oxide of Al and Ti 1.5 eV too high. So a change in the barrier for electrons between insulators was no better than predicting none.", "caveats": ["By our own rule, a cell is partly crystallised if its cations' strongest Bragg peak is over half a perfect crystal's. Glassy ones have 0.15 to 0.4 of it, and some lie between.", "The hybrid's gaps of these glasses can miss those of real films by about 2 eV either way. Silica's is 9.9 eV against a measured 8.9 (Afanas'ev and Stesmans, 2000), and MgO's barriers on GaN are 2.3 eV for holes and 0.1 for electrons, against a measured 1.2 and 2.8 (Supardan and colleagues, 2019)."], "quench_ps": 13.8, "partly_crystallised": false, "strongest_bragg_peak_of_the_cations": 0.267, "barriers_ev": {"electrons": 1.467, "holes": 0.154}, "r2scan_gap_at_one_k_point_ev": 1.572, "largest_force_left_ev_angstrom": 0.046, "structure_from_learned_potential": {"lattice_angstrom": [[9.567, 5.524, 0.0], [-9.567, 5.524, 0.0], [0.0, 0.0, 52.666]], "sites_fractional": [["Ga", 0.0006, 0.504, 0.5353], ["Ga", 0.1705, 0.8394, 0.5347], ["Ga", 0.9938, 0.9975, 0.5326], ["Ga", 0.1704, 0.3397, 0.5223], ["Ga", 0.3325, 0.6669, 0.5343], ["Ga", 0.3361, 0.1658, 0.5242], ["Ga", 0.4984, 0.4942, 0.5351], ["Ga", 0.6574, 0.8205, 0.5333], ["Ga", 0.5091, 0.9981, 0.5349], ["Ga", 0.6742, 0.3369, 0.5348], ["Ga", 0.8419, 0.675, 0.5348], ["Ga", 0.833, 0.1633, 0.5331], ["N", 0.1664, 0.6697, 0.522], ["N", 0.34, 0.0004, 0.5207], ["N", 0.1673, 0.1677, 0.5199], ["N", 0.3398, 0.504, 0.5196], ["N", 0.4965, 0.8297, 0.5204], ["N", 0.5045, 0.3333, 0.5209], ["N", 0.6668, 0.658, 0.5213], ["N", 0.8259, 0.9937, 0.5209], ["N", 0.6702, 0.1694, 0.521], ["N", 0.8364, 0.5046, 0.5216], ["N", 0.0064, 0.8396, 0.5202], ["N", 0.9999, 0.3349, 0.5205], ["Ga", 0.1663, 0.6668, 0.4846], ["Ga", 0.3342, 0.996, 0.483], ["Ga", 0.1646, 0.1639, 0.4813], ["Ga", 0.3386, 0.5051, 0.4824], ["Ga", 0.4999, 0.8332, 0.4838], ["Ga", 0.5044, 0.337, 0.483], ["Ga", 0.6679, 0.6661, 0.4843], ["Ga", 0.8312, 0.9986, 0.4838], ["Ga", 0.6662, 0.1669, 0.4841], ["Ga", 0.8339, 0.5014, 0.4844], ["Ga", 0.0005, 0.8329, 0.4837], ["Ga", 0.9956, 0.3338, 0.4827], ["N", 0.0, 0.5, 0.4713], ["N", 0.1667, 0.8333, 0.4713], ["N", 0.0, 0.0, 0.4713], ["N", 0.1667, 0.3333, 0.4713], ["N", 0.3333, 0.6667, 0.4713], ["N", 0.3333, 0.1667, 0.4713], ["N", 0.5, 0.5, 0.4713], ["N", 0.6667, 0.8333, 0.4713], ["N", 0.5, 0.0, 0.4713], ["N", 0.6667, 0.3333, 0.4713], ["N", 0.8333, 0.6667, 0.4713], ["N", 0.8333, 0.1667, 0.4713], ["Ga", 0.0, 0.5, 0.4341], ["Ga", 0.1667, 0.8333, 0.4341], ["Ga", 0.0, 0.0, 0.4341], ["Ga", 0.1667, 0.3333, 0.4341], ["Ga", 0.3333, 0.6667, 0.4341], ["Ga", 0.3333, 0.1667, 0.4341], ["Ga", 0.5, 0.5, 0.4341], ["Ga", 0.6667, 0.8333, 0.4341], ["Ga", 0.5, 0.0, 0.4341], ["Ga", 0.6667, 0.3333, 0.4341], ["Ga", 0.8333, 0.6667, 0.4341], ["Ga", 0.8333, 0.1667, 0.4341], ["N", 0.1667, 0.6667, 0.422], ["N", 0.3333, 1.0, 0.422], ["N", 0.1667, 0.1667, 0.422], ["N", 0.3333, 0.5, 0.422], ["N", 0.5, 0.8333, 0.422], ["N", 0.5, 0.3333, 0.422], ["N", 0.6667, 0.6667, 0.422], ["N", 0.8333, 1.0, 0.422], ["N", 0.6667, 0.1667, 0.422], ["N", 0.8333, 0.5, 0.422], ["N", 0.0, 0.8333, 0.422], ["N", 1.0, 0.3333, 0.422], ["Ga", 0.1667, 0.6667, 0.3848], ["Ga", 0.3333, 1.0, 0.3848], ["Ga", 0.1667, 0.1667, 0.3848], ["Ga", 0.3333, 0.5, 0.3848], ["Ga", 0.5, 0.8333, 0.3848], ["Ga", 0.5, 0.3333, 0.3848], ["Ga", 0.6667, 0.6667, 0.3848], ["Ga", 0.8333, 1.0, 0.3848], ["Ga", 0.6667, 0.1667, 0.3848], ["Ga", 0.8333, 0.5, 0.3848], ["Ga", 0.0, 0.8333, 0.3848], ["Ga", 1.0, 0.3333, 0.3848], ["N", 0.0, 0.5, 0.3726], ["N", 0.1667, 0.8333, 0.3726], ["N", 0.0, 0.0, 0.3726], ["N", 0.1667, 0.3333, 0.3726], ["N", 0.3333, 0.6667, 0.3726], ["N", 0.3333, 0.1667, 0.3726], ["N", 0.5, 0.5, 0.3726], ["N", 0.6667, 0.8333, 0.3726], ["N", 0.5, 0.0, 0.3726], ["N", 0.6667, 0.3333, 0.3726], ["N", 0.8333, 0.6667, 0.3726], ["N", 0.8333, 0.1667, 0.3726], ["Ga", 0.0, 0.5, 0.3355], ["Ga", 0.1667, 0.8333, 0.3355], ["Ga", 0.0, 0.0, 0.3355], ["Ga", 0.1667, 0.3333, 0.3355], ["Ga", 0.3333, 0.6667, 0.3355], ["Ga", 0.3333, 0.1667, 0.3355], ["Ga", 0.5, 0.5, 0.3355], ["Ga", 0.6667, 0.8333, 0.3355], ["Ga", 0.5, 0.0, 0.3355], ["Ga", 0.6667, 0.3333, 0.3355], ["Ga", 0.8333, 0.6667, 0.3355], ["Ga", 0.8333, 0.1667, 0.3355], ["N", 0.1667, 0.6667, 0.3233], ["N", 0.3333, 1.0, 0.3233], ["N", 0.1667, 0.1667, 0.3233], ["N", 0.3333, 0.5, 0.3233], ["N", 0.5, 0.8333, 0.3233], ["N", 0.5, 0.3333, 0.3233], ["N", 0.6667, 0.6667, 0.3233], ["N", 0.8333, 1.0, 0.3233], ["N", 0.6667, 0.1667, 0.3233], ["N", 0.8333, 0.5, 0.3233], ["N", 0.0, 0.8333, 0.3233], ["N", 1.0, 0.3333, 0.3233], ["H", 0.3333, 1.0, 0.304], ["H", 0.1667, 0.1667, 0.304], ["H", 0.3333, 0.5, 0.304], ["H", 0.5, 0.8333, 0.304], ["H", 0.6667, 0.6667, 0.304], ["H", 0.6667, 0.1667, 0.304], ["H", 0.8333, 0.5, 0.304], ["H", 0.0, 0.8333, 0.304], ["H", 1.0, 0.3333, 0.304], ["Ga", 0.0016, 0.5024, 0.0087], ["Ga", 0.1692, 0.8439, 0.9998], ["Ga", 0.9974, 0.9996, 0.999], ["Ga", 0.1673, 0.3334, 0.9982], ["Ga", 0.3299, 0.6695, 0.9982], ["Ga", 0.334, 0.1655, 0.011], ["Ga", 0.4931, 0.4963, 0.9963], ["Ga", 0.6647, 0.8273, 0.998], ["Ga", 0.5029, 0.001, 0.9991], ["Ga", 0.6631, 0.3333, 0.9971], ["Ga", 0.842, 0.6697, 0.999], ["Ga", 0.8287, 0.1626, 0.998], ["N", 0.1666, 0.6739, 0.0126], ["N", 0.3387, 0.0001, 0.0141], ["N", 0.1655, 0.1672, 0.0127], ["N", 0.3303, 0.5023, 0.0109], ["N", 0.4986, 0.8309, 0.0115], ["N", 0.5002, 0.3363, 0.0123], ["N", 0.6664, 0.6596, 0.0101], ["N", 0.8306, 0.9981, 0.0116], ["N", 0.667, 0.1699, 0.0113], ["N", 0.8316, 0.4987, 0.0124], ["N", 0.0019, 0.8375, 0.0128], ["N", 0.9988, 0.3313, 0.0115], ["Ga", 0.1698, 0.6701, 0.0501], ["Ga", 0.3345, 0.9968, 0.0509], ["Ga", 0.1628, 0.1664, 0.0502], ["Ga", 0.3337, 0.5007, 0.0482], ["Ga", 0.5005, 0.8329, 0.0485], ["Ga", 0.5043, 0.3383, 0.0498], ["Ga", 0.6664, 0.6661, 0.0479], ["Ga", 0.8321, 0.999, 0.0486], ["Ga", 0.6668, 0.1673, 0.0484], ["Ga", 0.8305, 0.5001, 0.0498], ["Ga", 0.0, 0.8339, 0.0492], ["Ga", 0.9994, 0.3299, 0.0496], ["N", 0.0, 0.5, 0.0615], ["N", 0.1667, 0.8333, 0.0615], ["N", 0.0, 0.0, 0.0615], ["N", 0.1667, 0.3333, 0.0615], ["N", 0.3333, 0.6667, 0.0615], ["N", 0.3333, 0.1667, 0.0615], ["N", 0.5, 0.5, 0.0615], ["N", 0.6667, 0.8333, 0.0615], ["N", 0.5, 0.0, 0.0615], ["N", 0.6667, 0.3333, 0.0615], ["N", 0.8333, 0.6667, 0.0615], ["N", 0.8333, 0.1667, 0.0615], ["Ga", 0.0, 0.5, 0.0986], ["Ga", 0.1667, 0.8333, 0.0986], ["Ga", 0.0, 0.0, 0.0986], ["Ga", 0.1667, 0.3333, 0.0986], ["Ga", 0.3333, 0.6667, 0.0986], ["Ga", 0.3333, 0.1667, 0.0986], ["Ga", 0.5, 0.5, 0.0986], ["Ga", 0.6667, 0.8333, 0.0986], ["Ga", 0.5, 0.0, 0.0986], ["Ga", 0.6667, 0.3333, 0.0986], ["Ga", 0.8333, 0.6667, 0.0986], ["Ga", 0.8333, 0.1667, 0.0986], ["N", 0.1667, 0.6667, 0.1108], ["N", 0.3333, 1.0, 0.1108], ["N", 0.1667, 0.1667, 0.1108], ["N", 0.3333, 0.5, 0.1108], ["N", 0.5, 0.8333, 0.1108], ["N", 0.5, 0.3333, 0.1108], ["N", 0.6667, 0.6667, 0.1108], ["N", 0.8333, 1.0, 0.1108], ["N", 0.6667, 0.1667, 0.1108], ["N", 0.8333, 0.5, 0.1108], ["N", 0.0, 0.8333, 0.1108], ["N", 1.0, 0.3333, 0.1108], ["Ga", 0.1667, 0.6667, 0.1479], ["Ga", 0.3333, 1.0, 0.1479], ["Ga", 0.1667, 0.1667, 0.1479], ["Ga", 0.3333, 0.5, 0.1479], ["Ga", 0.5, 0.8333, 0.1479], ["Ga", 0.5, 0.3333, 0.1479], ["Ga", 0.6667, 0.6667, 0.1479], ["Ga", 0.8333, 1.0, 0.1479], ["Ga", 0.6667, 0.1667, 0.1479], ["Ga", 0.8333, 0.5, 0.1479], ["Ga", 0.0, 0.8333, 0.1479], ["Ga", 1.0, 0.3333, 0.1479], ["N", 0.0, 0.5, 0.1601], ["N", 0.1667, 0.8333, 0.1601], ["N", 0.0, 0.0, 0.1601], ["N", 0.1667, 0.3333, 0.1601], ["N", 0.3333, 0.6667, 0.1601], ["N", 0.3333, 0.1667, 0.1601], ["N", 0.5, 0.5, 0.1601], ["N", 0.6667, 0.8333, 0.1601], ["N", 0.5, 0.0, 0.1601], ["N", 0.6667, 0.3333, 0.1601], ["N", 0.8333, 0.6667, 0.1601], ["N", 0.8333, 0.1667, 0.1601], ["Ga", 0.0, 0.5, 0.1973], ["Ga", 0.1667, 0.8333, 0.1973], ["Ga", 0.0, 0.0, 0.1973], ["Ga", 0.1667, 0.3333, 0.1973], ["Ga", 0.3333, 0.6667, 0.1973], ["Ga", 0.3333, 0.1667, 0.1973], ["Ga", 0.5, 0.5, 0.1973], ["Ga", 0.6667, 0.8333, 0.1973], ["Ga", 0.5, 0.0, 0.1973], ["Ga", 0.6667, 0.3333, 0.1973], ["Ga", 0.8333, 0.6667, 0.1973], ["Ga", 0.8333, 0.1667, 0.1973], ["N", 0.1667, 0.6667, 0.2094], ["N", 0.3333, 1.0, 0.2094], ["N", 0.1667, 0.1667, 0.2094], ["N", 0.3333, 0.5, 0.2094], ["N", 0.5, 0.8333, 0.2094], ["N", 0.5, 0.3333, 0.2094], ["N", 0.6667, 0.6667, 0.2094], ["N", 0.8333, 1.0, 0.2094], ["N", 0.6667, 0.1667, 0.2094], ["N", 0.8333, 0.5, 0.2094], ["N", 0.0, 0.8333, 0.2094], ["N", 1.0, 0.3333, 0.2094], ["H", 0.3333, 1.0, 0.2288], ["H", 0.1667, 0.1667, 0.2288], ["H", 0.3333, 0.5, 0.2288], ["H", 0.5, 0.8333, 0.2288], ["H", 0.6667, 0.6667, 0.2288], ["H", 0.6667, 0.1667, 0.2288], ["H", 0.8333, 0.5, 0.2288], ["H", 0.0, 0.8333, 0.2288], ["H", 1.0, 0.3333, 0.2288], ["O", 0.168, 0.0964, 0.6104], ["O", 0.6677, 0.176, 0.8565], ["Ba", 0.4073, 0.5562, 0.7654], ["Ba", 0.8942, 0.3092, 0.7117], ["O", 0.4971, 0.7363, 0.7246], ["Ba", 0.6362, 0.9577, 0.8766], ["O", 0.9003, 0.6851, 0.9656], ["Sc", 0.5099, 0.8826, 0.7507], ["O", 0.0357, 0.4291, 0.6705], ["O", 0.5069, 0.4268, 0.7134], ["Sc", 0.0461, 0.9003, 0.5866], ["Ba", 0.2004, 0.2343, 0.7194], ["O", 0.7683, 0.1652, 0.6673], ["O", 0.6615, 0.697, 0.6763], ["O", 0.4317, 0.8656, 0.8414], ["O", 0.5001, 0.9921, 0.9646], ["O", 0.4493, 0.4451, 0.569], ["O", 0.6852, 0.2011, 0.6187], ["O", 0.8573, 0.1791, 0.5678], ["Ba", 0.9082, 0.6761, 0.6783], ["O", 0.9825, 0.3516, 0.6155], ["O", 0.084, 0.6271, 0.8653], ["O", 0.2813, 0.6699, 0.9645], ["O", 0.6461, 0.0617, 0.7342], ["O", 0.1591, 0.8004, 0.9202], ["Ba", 0.1263, 0.2745, 0.5832], ["O", 0.217, 0.4533, 0.8002], ["Ba", 0.3983, 0.2855, 0.8108], ["Ba", 0.9076, 0.3527, 0.8766], ["Sc", 0.9588, 0.9708, 0.8942], ["O", 0.1825, 0.4433, 0.7417], ["O", 0.6658, 0.3647, 0.9637], ["O", 0.1952, 0.8831, 0.569], ["Ba", 0.6038, 0.0671, 0.8129], ["O", 0.299, 0.0637, 0.7262], ["O", 0.2433, 0.0553, 0.8245], ["O", 0.8872, 0.0251, 0.8637], ["Ba", 0.171, 0.6611, 0.6017], ["Ba", 0.2169, 0.649, 0.6938], ["Sc", 0.0308, 0.8569, 0.9445], ["O", 0.9124, 0.2821, 0.7659], ["Sc", 0.3069, 0.0284, 0.6898], ["Sc", 0.8301, 0.313, 0.5873], ["O", 0.9261, 0.0913, 0.7256], ["Ba", 0.5263, 0.3561, 0.6654], ["Ba", 0.688, 0.5878, 0.9368], ["O", 0.9863, 0.4856, 0.5698], ["O", 0.9836, 0.5764, 0.7178], ["Ba", 0.9107, 0.4381, 0.9468], ["Sc", 0.0081, 0.703, 0.8923], ["Ba", 0.0643, 0.5677, 0.7604], ["Sc", 0.657, 0.9642, 0.9442], ["Sc", 0.1866, 0.9864, 0.6393], ["Sc", 0.3285, 0.8433, 0.944], ["Ba", 0.3092, 0.1862, 0.9508], ["Ba", 0.756, 0.5715, 0.6033], ["Ba", 0.5551, 0.2412, 0.7379], ["O", 0.2833, 0.2804, 0.7682], ["Ba", 0.4378, 0.1379, 0.5888], ["O", 0.3101, 0.6219, 0.5678], ["Ba", 0.7, 0.9612, 0.5969], ["O", 0.1743, 0.8478, 0.6739], ["O", 0.8607, 0.5141, 0.906], ["O", 0.655, 0.8121, 0.9637], ["Sc", 0.8634, 0.3385, 0.6464], ["O", 0.0324, 0.3367, 0.9193], ["O", 0.8868, 0.7247, 0.5682], ["O", 0.0053, 0.0303, 0.5665], ["O", 0.4842, 0.8692, 0.9204], ["Sc", 0.8324, 0.0747, 0.7593], ["O", 0.783, 0.4655, 0.6501], ["Ba", 0.2361, 0.9926, 0.7725], ["O", 0.1514, 0.307, 0.9641], ["O", 0.1162, 0.0989, 0.9182], ["Sc", 0.1075, 0.2963, 0.7764], ["O", 0.4863, 0.1675, 0.7831], ["O", 0.6804, 0.3439, 0.5697], ["O", 0.0325, 0.808, 0.621], ["O", 0.2385, 0.1401, 0.6703], ["O", 0.825, 0.154, 0.9632], ["O", 0.6145, 0.7676, 0.5663], ["O", 0.8147, 0.0164, 0.9182], ["Sc", 0.4632, 0.6106, 0.587], ["O", 0.5291, 0.9988, 0.5689], ["Ba", 0.9769, 0.9588, 0.828], ["Ba", 0.2862, 0.5063, 0.9328], ["O", 0.3406, 0.5652, 0.6203], ["O", 0.6175, 0.6831, 0.6162], ["O", 0.0165, 0.0093, 0.9647], ["O", 0.6503, 0.9081, 0.7756], ["Ba", 0.2318, 0.6587, 0.8274], ["Ba", 0.1777, 0.3443, 0.6477], ["Ba", 0.7166, 0.9539, 0.6941], ["O", 0.9838, 0.0899, 0.7841], ["O", 0.0422, 0.8785, 0.8708], ["O", 0.2097, 0.9087, 0.9669], ["O", 0.4528, 0.4622, 0.9624], ["Ba", 0.3044, 0.9735, 0.8655], ["O", 0.8986, 0.793, 0.9149], ["Sc", 0.5679, 0.07, 0.6489], ["O", 0.5099, 0.1342, 0.6819], ["Sc", 0.5145, 0.5981, 0.7016], ["Sc", 0.9867, 0.1624, 0.9391], ["Sc", 0.5079, 0.6825, 0.6455], ["O", 0.3812, 0.0343, 0.6331], ["O", 0.3727, 0.5378, 0.6744], ["O", 0.3166, 0.7973, 0.7671], ["O", 0.5465, 0.8778, 0.6487]]}, "structure_after_r2scan": {"lattice_angstrom": [[9.567, 5.524, 0.0], [-9.567, 5.524, 0.0], [0.0, 0.0, 52.666]], "sites_fractional": [["Ga", 0.9994, 0.5028, 0.5354], ["Ga", 0.1702, 0.8384, 0.5349], ["Ga", 0.9932, 0.996, 0.5327], ["Ga", 0.1705, 0.3398, 0.5232], ["Ga", 0.3323, 0.6667, 0.5345], ["Ga", 0.3356, 0.166, 0.5251], ["Ga", 0.4985, 0.494, 0.535], ["Ga", 0.6568, 0.8199, 0.5336], ["Ga", 0.509, 0.9978, 0.5351], ["Ga", 0.6735, 0.3362, 0.5347], ["Ga", 0.8413, 0.674, 0.535], ["Ga", 0.8325, 0.162, 0.5333], ["N", 0.1659, 0.6686, 0.522], ["N", 0.3396, 0.0004, 0.5208], ["N", 0.1667, 0.1674, 0.5199], ["N", 0.3396, 0.5039, 0.5196], ["N", 0.4964, 0.8294, 0.5204], ["N", 0.5042, 0.333, 0.5207], ["N", 0.6668, 0.6581, 0.5213], ["N", 0.8257, 0.9928, 0.5209], ["N", 0.6706, 0.1691, 0.521], ["N", 0.8358, 0.504, 0.5214], ["N", 0.0062, 0.8386, 0.5202], ["N", 0.9996, 0.3341, 0.5205], ["Ga", 0.1663, 0.6668, 0.4848], ["Ga", 0.3343, 0.9964, 0.4834], ["Ga", 0.1647, 0.1641, 0.4818], ["Ga", 0.3383, 0.5049, 0.4827], ["Ga", 0.4998, 0.8331, 0.484], ["Ga", 0.5041, 0.3367, 0.4833], ["Ga", 0.6679, 0.666, 0.4845], ["Ga", 0.8309, 0.9983, 0.484], ["Ga", 0.6663, 0.1669, 0.4843], ["Ga", 0.8338, 0.5015, 0.4846], ["Ga", 0.0005, 0.8327, 0.4839], ["Ga", 0.9959, 0.3338, 0.483], ["N", 0.0, 0.5, 0.4713], ["N", 0.1667, 0.8333, 0.4713], ["N", 0.0, 0.0, 0.4713], ["N", 0.1667, 0.3333, 0.4713], ["N", 0.3333, 0.6667, 0.4713], ["N", 0.3333, 0.1667, 0.4713], ["N", 0.5, 0.5, 0.4713], ["N", 0.6667, 0.8333, 0.4713], ["N", 0.5, 0.0, 0.4713], ["N", 0.6667, 0.3333, 0.4713], ["N", 0.8333, 0.6667, 0.4713], ["N", 0.8333, 0.1667, 0.4713], ["Ga", 0.0, 0.5, 0.4341], ["Ga", 0.1667, 0.8333, 0.4341], ["Ga", 0.0, 0.0, 0.4341], ["Ga", 0.1667, 0.3333, 0.4341], ["Ga", 0.3333, 0.6667, 0.4341], ["Ga", 0.3333, 0.1667, 0.4341], ["Ga", 0.5, 0.5, 0.4341], ["Ga", 0.6667, 0.8333, 0.4341], ["Ga", 0.5, 0.0, 0.4341], ["Ga", 0.6667, 0.3333, 0.4341], ["Ga", 0.8333, 0.6667, 0.4341], ["Ga", 0.8333, 0.1667, 0.4341], ["N", 0.1667, 0.6667, 0.422], ["N", 0.3333, 1.0, 0.422], ["N", 0.1667, 0.1667, 0.422], ["N", 0.3333, 0.5, 0.422], ["N", 0.5, 0.8333, 0.422], ["N", 0.5, 0.3333, 0.422], ["N", 0.6667, 0.6667, 0.422], ["N", 0.8333, 1.0, 0.422], ["N", 0.6667, 0.1667, 0.422], ["N", 0.8333, 0.5, 0.422], ["N", 0.0, 0.8333, 0.422], ["N", 1.0, 0.3333, 0.422], ["Ga", 0.1667, 0.6667, 0.3848], ["Ga", 0.3333, 1.0, 0.3848], ["Ga", 0.1667, 0.1667, 0.3848], ["Ga", 0.3333, 0.5, 0.3848], ["Ga", 0.5, 0.8333, 0.3848], ["Ga", 0.5, 0.3333, 0.3848], ["Ga", 0.6667, 0.6667, 0.3848], ["Ga", 0.8333, 1.0, 0.3848], ["Ga", 0.6667, 0.1667, 0.3848], ["Ga", 0.8333, 0.5, 0.3848], ["Ga", 0.0, 0.8333, 0.3848], ["Ga", 1.0, 0.3333, 0.3848], ["N", 0.0, 0.5, 0.3726], ["N", 0.1667, 0.8333, 0.3726], ["N", 0.0, 0.0, 0.3726], ["N", 0.1667, 0.3333, 0.3726], ["N", 0.3333, 0.6667, 0.3726], ["N", 0.3333, 0.1667, 0.3726], ["N", 0.5, 0.5, 0.3726], ["N", 0.6667, 0.8333, 0.3726], ["N", 0.5, 0.0, 0.3726], ["N", 0.6667, 0.3333, 0.3726], ["N", 0.8333, 0.6667, 0.3726], ["N", 0.8333, 0.1667, 0.3726], ["Ga", 0.0, 0.5, 0.3355], ["Ga", 0.1667, 0.8333, 0.3355], ["Ga", 0.0, 0.0, 0.3355], ["Ga", 0.1667, 0.3333, 0.3355], ["Ga", 0.3333, 0.6667, 0.3355], ["Ga", 0.3333, 0.1667, 0.3355], ["Ga", 0.5, 0.5, 0.3355], ["Ga", 0.6667, 0.8333, 0.3355], ["Ga", 0.5, 0.0, 0.3355], ["Ga", 0.6667, 0.3333, 0.3355], ["Ga", 0.8333, 0.6667, 0.3355], ["Ga", 0.8333, 0.1667, 0.3355], ["N", 0.1667, 0.6667, 0.3233], ["N", 0.3333, 1.0, 0.3233], ["N", 0.1667, 0.1667, 0.3233], ["N", 0.3333, 0.5, 0.3233], ["N", 0.5, 0.8333, 0.3233], ["N", 0.5, 0.3333, 0.3233], ["N", 0.6667, 0.6667, 0.3233], ["N", 0.8333, 1.0, 0.3233], ["N", 0.6667, 0.1667, 0.3233], ["N", 0.8333, 0.5, 0.3233], ["N", 0.0, 0.8333, 0.3233], ["N", 1.0, 0.3333, 0.3233], ["H", 0.3333, 1.0, 0.304], ["H", 0.1667, 0.1667, 0.304], ["H", 0.3333, 0.5, 0.304], ["H", 0.5, 0.8333, 0.304], ["H", 0.6667, 0.6667, 0.304], ["H", 0.6667, 0.1667, 0.304], ["H", 0.8333, 0.5, 0.304], ["H", 0.0, 0.8333, 0.304], ["H", 1.0, 0.3333, 0.304], ["Ga", 0.0008, 0.502, 0.0085], ["Ga", 0.1676, 0.8431, 1.0], ["Ga", 0.9957, 0.9991, 0.9984], ["Ga", 0.1649, 0.3333, 0.9978], ["Ga", 0.3284, 0.6685, 0.9982], ["Ga", 0.3336, 0.1653, 0.0102], ["Ga", 0.4899, 0.4947, 0.9962], ["Ga", 0.6631, 0.8268, 0.9981], ["Ga", 0.5014, 0.0002, 0.9988], ["Ga", 0.6613, 0.3326, 0.9973], ["Ga", 0.8386, 0.6684, 0.9994], ["Ga", 0.8265, 0.1612, 0.9979], ["N", 0.1657, 0.6738, 0.0127], ["N", 0.3375, 0.9999, 0.0139], ["N", 0.1646, 0.1669, 0.0123], ["N", 0.328, 0.5014, 0.011], ["N", 0.4973, 0.8305, 0.0115], ["N", 0.499, 0.3361, 0.0125], ["N", 0.6638, 0.6589, 0.0103], ["N", 0.8298, 0.9975, 0.0115], ["N", 0.6652, 0.1687, 0.0114], ["N", 0.8306, 0.4983, 0.0126], ["N", 0.0001, 0.8371, 0.0127], ["N", 0.997, 0.3304, 0.0116], ["Ga", 0.1697, 0.6701, 0.05], ["Ga", 0.3346, 0.9972, 0.0506], ["Ga", 0.1628, 0.1663, 0.0498], ["Ga", 0.3333, 0.5007, 0.0481], ["Ga", 0.5003, 0.8329, 0.0484], ["Ga", 0.5037, 0.3379, 0.0497], ["Ga", 0.6658, 0.6658, 0.0478], ["Ga", 0.832, 0.9989, 0.0484], ["Ga", 0.6665, 0.167, 0.0482], ["Ga", 0.8303, 0.5, 0.0497], ["Ga", 0.9997, 0.834, 0.0491], ["Ga", 0.9991, 0.3297, 0.0494], ["N", 0.0, 0.5, 0.0615], ["N", 0.1667, 0.8333, 0.0615], ["N", 0.0, 0.0, 0.0615], ["N", 0.1667, 0.3333, 0.0615], ["N", 0.3333, 0.6667, 0.0615], ["N", 0.3333, 0.1667, 0.0615], ["N", 0.5, 0.5, 0.0615], ["N", 0.6667, 0.8333, 0.0615], ["N", 0.5, 0.0, 0.0615], ["N", 0.6667, 0.3333, 0.0615], ["N", 0.8333, 0.6667, 0.0615], ["N", 0.8333, 0.1667, 0.0615], ["Ga", 0.0, 0.5, 0.0986], ["Ga", 0.1667, 0.8333, 0.0986], ["Ga", 0.0, 0.0, 0.0986], ["Ga", 0.1667, 0.3333, 0.0986], ["Ga", 0.3333, 0.6667, 0.0986], ["Ga", 0.3333, 0.1667, 0.0986], ["Ga", 0.5, 0.5, 0.0986], ["Ga", 0.6667, 0.8333, 0.0986], ["Ga", 0.5, 0.0, 0.0986], ["Ga", 0.6667, 0.3333, 0.0986], ["Ga", 0.8333, 0.6667, 0.0986], ["Ga", 0.8333, 0.1667, 0.0986], ["N", 0.1667, 0.6667, 0.1108], ["N", 0.3333, 1.0, 0.1108], ["N", 0.1667, 0.1667, 0.1108], ["N", 0.3333, 0.5, 0.1108], ["N", 0.5, 0.8333, 0.1108], ["N", 0.5, 0.3333, 0.1108], ["N", 0.6667, 0.6667, 0.1108], ["N", 0.8333, 1.0, 0.1108], ["N", 0.6667, 0.1667, 0.1108], ["N", 0.8333, 0.5, 0.1108], ["N", 0.0, 0.8333, 0.1108], ["N", 1.0, 0.3333, 0.1108], ["Ga", 0.1667, 0.6667, 0.1479], ["Ga", 0.3333, 1.0, 0.1479], ["Ga", 0.1667, 0.1667, 0.1479], ["Ga", 0.3333, 0.5, 0.1479], ["Ga", 0.5, 0.8333, 0.1479], ["Ga", 0.5, 0.3333, 0.1479], ["Ga", 0.6667, 0.6667, 0.1479], ["Ga", 0.8333, 1.0, 0.1479], ["Ga", 0.6667, 0.1667, 0.1479], ["Ga", 0.8333, 0.5, 0.1479], ["Ga", 0.0, 0.8333, 0.1479], ["Ga", 1.0, 0.3333, 0.1479], ["N", 0.0, 0.5, 0.1601], ["N", 0.1667, 0.8333, 0.1601], ["N", 0.0, 0.0, 0.1601], ["N", 0.1667, 0.3333, 0.1601], ["N", 0.3333, 0.6667, 0.1601], ["N", 0.3333, 0.1667, 0.1601], ["N", 0.5, 0.5, 0.1601], ["N", 0.6667, 0.8333, 0.1601], ["N", 0.5, 0.0, 0.1601], ["N", 0.6667, 0.3333, 0.1601], ["N", 0.8333, 0.6667, 0.1601], ["N", 0.8333, 0.1667, 0.1601], ["Ga", 0.0, 0.5, 0.1973], ["Ga", 0.1667, 0.8333, 0.1973], ["Ga", 0.0, 0.0, 0.1973], ["Ga", 0.1667, 0.3333, 0.1973], ["Ga", 0.3333, 0.6667, 0.1973], ["Ga", 0.3333, 0.1667, 0.1973], ["Ga", 0.5, 0.5, 0.1973], ["Ga", 0.6667, 0.8333, 0.1973], ["Ga", 0.5, 0.0, 0.1973], ["Ga", 0.6667, 0.3333, 0.1973], ["Ga", 0.8333, 0.6667, 0.1973], ["Ga", 0.8333, 0.1667, 0.1973], ["N", 0.1667, 0.6667, 0.2094], ["N", 0.3333, 1.0, 0.2094], ["N", 0.1667, 0.1667, 0.2094], ["N", 0.3333, 0.5, 0.2094], ["N", 0.5, 0.8333, 0.2094], ["N", 0.5, 0.3333, 0.2094], ["N", 0.6667, 0.6667, 0.2094], ["N", 0.8333, 1.0, 0.2094], ["N", 0.6667, 0.1667, 0.2094], ["N", 0.8333, 0.5, 0.2094], ["N", 0.0, 0.8333, 0.2094], ["N", 1.0, 0.3333, 0.2094], ["H", 0.3333, 1.0, 0.2288], ["H", 0.1667, 0.1667, 0.2288], ["H", 0.3333, 0.5, 0.2288], ["H", 0.5, 0.8333, 0.2288], ["H", 0.6667, 0.6667, 0.2288], ["H", 0.6667, 0.1667, 0.2288], ["H", 0.8333, 0.5, 0.2288], ["H", 0.0, 0.8333, 0.2288], ["H", 1.0, 0.3333, 0.2288], ["O", 0.1637, 0.0872, 0.6105], ["O", 0.6105, 0.1539, 0.8593], ["Ba", 0.3632, 0.5673, 0.7668], ["Ba", 0.886, 0.3031, 0.7109], ["O", 0.4814, 0.7261, 0.7235], ["Ba", 0.61, 0.9411, 0.877], ["O", 0.8906, 0.68, 0.9659], ["Sc", 0.4899, 0.876, 0.7473], ["O", 0.0262, 0.4292, 0.6696], ["O", 0.4881, 0.4108, 0.7117], ["Sc", 0.0457, 0.8966, 0.587], ["Ba", 0.1938, 0.2352, 0.7215], ["O", 0.7624, 0.1561, 0.6667], ["O", 0.6492, 0.6868, 0.6756], ["O", 0.4032, 0.8547, 0.8414], ["O", 0.4938, 0.9869, 0.9644], ["O", 0.4459, 0.442, 0.5686], ["O", 0.6798, 0.1937, 0.6183], ["O", 0.8562, 0.1747, 0.5678], ["Ba", 0.8974, 0.6658, 0.6774], ["O", 0.9766, 0.3482, 0.6152], ["O", 0.033, 0.5943, 0.8665], ["O", 0.2753, 0.6648, 0.9648], ["O", 0.6345, 0.051, 0.7316], ["O", 0.1434, 0.785, 0.9214], ["Ba", 0.1241, 0.2685, 0.5845], ["O", 0.1505, 0.4658, 0.7971], ["Ba", 0.3877, 0.2822, 0.8073], ["Ba", 0.8628, 0.3406, 0.8797], ["Sc", 0.9483, 0.9694, 0.8938], ["O", 0.147, 0.4385, 0.7396], ["O", 0.6624, 0.3637, 0.9641], ["O", 0.1942, 0.8792, 0.569], ["Ba", 0.583, 0.0519, 0.8129], ["O", 0.2944, 0.0654, 0.7271], ["O", 0.2302, 0.0548, 0.8223], ["O", 0.8572, 0.0032, 0.8636], ["Ba", 0.1634, 0.6511, 0.6022], ["Ba", 0.2038, 0.6391, 0.697], ["Sc", 0.0212, 0.8475, 0.9452], ["O", 0.8733, 0.277, 0.7629], ["Sc", 0.2967, 0.0238, 0.6907], ["Sc", 0.8252, 0.3071, 0.5872], ["O", 0.9158, 0.0837, 0.728], ["Ba", 0.5094, 0.3431, 0.6642], ["Ba", 0.6769, 0.5841, 0.9366], ["O", 0.9821, 0.4812, 0.5696], ["O", 0.9501, 0.5622, 0.717], ["Ba", 0.9086, 0.4473, 0.948], ["Sc", 0.993, 0.7015, 0.8929], ["Ba", 0.0219, 0.5584, 0.7604], ["Sc", 0.6489, 0.959, 0.9443], ["Sc", 0.1813, 0.9774, 0.64], ["Sc", 0.3197, 0.8368, 0.9442], ["Ba", 0.2931, 0.1838, 0.9502], ["Ba", 0.7544, 0.5687, 0.6039], ["Ba", 0.5571, 0.2402, 0.7362], ["O", 0.2502, 0.2884, 0.7707], ["Ba", 0.437, 0.1346, 0.5896], ["O", 0.3086, 0.6221, 0.5679], ["Ba", 0.6972, 0.9565, 0.5981], ["O", 0.167, 0.8437, 0.6745], ["O", 0.8379, 0.5151, 0.9085], ["O", 0.6521, 0.8099, 0.9639], ["Sc", 0.8536, 0.3306, 0.646], ["O", 0.0172, 0.3395, 0.9196], ["O", 0.8847, 0.7221, 0.5683], ["O", 0.0081, 0.0282, 0.5663], ["O", 0.4729, 0.8533, 0.921], ["Sc", 0.8005, 0.0679, 0.7588], ["O", 0.7679, 0.453, 0.6492], ["Ba", 0.2276, 0.9754, 0.7713], ["O", 0.1416, 0.3047, 0.9639], ["O", 0.109, 0.1131, 0.9164], ["Sc", 0.0658, 0.2946, 0.7759], ["O", 0.4729, 0.1551, 0.7814], ["O", 0.6777, 0.3411, 0.5695], ["O", 0.0262, 0.7994, 0.621], ["O", 0.2291, 0.1313, 0.67], ["O", 0.8164, 0.1488, 0.9633], ["O", 0.6133, 0.7663, 0.5664], ["O", 0.8037, 0.0172, 0.9178], ["Sc", 0.4604, 0.6072, 0.5872], ["O", 0.5298, 0.9988, 0.5688], ["Ba", 0.9662, 0.9663, 0.8272], ["Ba", 0.274, 0.502, 0.932], ["O", 0.3353, 0.5535, 0.6198], ["O", 0.6135, 0.6805, 0.616], ["O", 0.0133, 0.0075, 0.9641], ["O", 0.6168, 0.8985, 0.7747], ["Ba", 0.184, 0.6527, 0.8298], ["Ba", 0.1683, 0.3421, 0.6488], ["Ba", 0.7173, 0.9462, 0.6936], ["O", 0.9386, 0.0966, 0.7878], ["O", 0.0388, 0.8804, 0.8715], ["O", 0.2039, 0.9054, 0.967], ["O", 0.4431, 0.4562, 0.9628], ["Ba", 0.3129, 0.0, 0.8638], ["O", 0.8917, 0.7955, 0.9154], ["Sc", 0.5611, 0.0626, 0.6494], ["O", 0.4993, 0.1268, 0.682], ["Sc", 0.5036, 0.588, 0.7014], ["Sc", 0.9759, 0.1641, 0.9382], ["Sc", 0.5019, 0.6759, 0.6458], ["O", 0.3763, 0.0282, 0.6331], ["O", 0.362, 0.5352, 0.6746], ["O", 0.2904, 0.7823, 0.7611], ["O", 0.5429, 0.8721, 0.6479]]}, "definitions": "The barrier for holes is the channel's valence edge less the insulator's, and that for electrons is the insulator's conduction edge less the channel's. By our own rule, the glass's valence edge passes over one filled level for every 20 anions, which in oxides usually puts it 0.2 to 0.7 eV under the highest, and with nitrogen can put it further. Its conduction edge passes over up to as many empty levels that are spread over fewer than ten atoms.", "run_times": ["r²SCAN and HSE06 on the channel's crystal (4 atoms): 11 s on 16 vCPUs (Intel Xeon).", "melt, quench and vibrations of the glass with PET-MAD, 6 runs (99 atoms): 2,919 to 3,101 s each on 4 vCPUs (AMD EPYC).", "r²SCAN relaxation of the glass in the DFT code, 6 runs (99 atoms): 276 to 1,023 s each on 16 vCPUs (AMD EPYC, Intel Xeon).", "levels of the glass in the DFT code, once with HSE06 and twice with dielectric-dependent PBE0, 6 runs (99 atoms): 337 to 772 s each on 16 vCPUs (AMD EPYC, Intel Xeon).", "melt and quench of the insulator on the channel with PET-MAD, 10 runs (276 atoms): 1,122 to 2,822 s each on 16 vCPUs (AMD EPYC).", "r²SCAN relaxation of the stack in the DFT code, 10 runs (366 atoms): 577 to 1,699 s each on 16 vCPUs (AMD EPYC, Intel Xeon)."]}